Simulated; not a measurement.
{"formula": "LiSc2Cl6", "space_group": "R3", "property": "a calculation that gave no result", "of": {"calculation": "magnetocrystalline anisotropy", "settings": {"functional": "r2SCAN", "self-consistent": false}}, "method": {"name": "magnetocrystalline anisotropy, for the crystal as relaxed in r²SCAN", "program": "dft"}, "notes": ["The remaining notes are on the crystal's structure and ground state.", "r²SCAN can choose the wrong magnetic order, or give one to a crystal that really has none."], "caution": "The crystal's structure or ground state is in some doubt; see the notes after the results.", "structure": {"cell": {"a": 6.416, "c": 17.516}, "sites": [["Li", "3a", 0, 0, 0], ["Sc", "3a", 0, 0, 0.329], ["Sc", "3a", 0, 0, 0.5012], ["Cl", "9b", -0.0028, 0.3336, 0.2497], ["Cl", "9b", 0.0236, 0.6788, 0.081]], "relaxed_in": "r²SCAN", "starting_structure": "a calculated one from the Alexandria database"}, "ground_state": {"method": "r²SCAN", "program": "dft", "energy_above_hull_meV_per_atom": 0, "magnetic_order": "ferromagnetic", "kind_of_order_is_decided_in_this_method": false}, "notes_on_the_results": {"notes": ["The anisotropy is not settled, since the spins' response to spin–orbit coupling could not be solved in second variation. Self-consistent runs, which don't need that response, weren't made.", "The remaining notes are on the crystal's structure and ground state.", "The magnetic order is undecided, since the lowest states are too close to rank with confidence.", "The gap depends on the order: in r²SCAN and on the same k-points, another state, with opposed spins and no net moment, has a gap that is 0.07 eV wider.", "Without a U, the gap in r²SCAN of a compound with moments on an open d shell can be several times too narrow."]}, "run_times": {"this_calculation": ["r²SCAN single point with force-theorem magnetic anisotropy, stopped by an error (9 atoms, 81 k-points, spin-polarised): 22 s on 16 vCPUs (Intel Xeon).", "r²SCAN single point (9 atoms, 81 k-points, spin-polarised): 73 s on 4 vCPUs (Intel Xeon).", "pymatgen, Ewald sums of magnetic dipoles: 1 s on 4 vCPUs (AMD EPYC).", "Together these used 11 vCPU-minutes."]}}